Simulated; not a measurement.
{"formula": "Y3Mg3CuZnAl", "space_group": "P-6", "property": "electric field gradients and quadrupole couplings", "method": {"name": "r²SCAN", "program": "dft", "known_error": "In our tests on 74 crystals, 83 quadrupole couplings of various elements lay typically 10% from the measured ones, and within 25% four times in five, though small ones can be far off."}, "notes": ["The gradients are for atoms at rest. Vzz is the tensor's principal value of largest size. A coupling is the size of eQVzz/h, for the isotope's tabulated quadrupole moment Q (Stone, IAEA, INDC(NDS)-0833, 2021)."], "caution": "Some of these results are doubtful; see the notes after them.", "values": {"sites": {"Y": {"Vzz_1e21_V_per_m2": 4.34, "asymmetry": 0.74}, "Mg": {"Vzz_1e21_V_per_m2": -0.1, "asymmetry": 0.94, "isotope": "25Mg", "quadrupole_coupling_size_MHz": 0.46, "highest_NQR_line_MHz": 0.123}, "Cu": {"Vzz_1e21_V_per_m2": 0.65, "asymmetry": 0.0, "Vzz_axis": "along c", "isotope": "63Cu", "quadrupole_coupling_size_MHz": 3.46, "highest_NQR_line_MHz": 1.73}, "Zn": {"Vzz_1e21_V_per_m2": 0.46, "asymmetry": 0.0, "isotope": "67Zn", "quadrupole_coupling_size_MHz": 1.35, "highest_NQR_line_MHz": 0.404}, "Al": {"Vzz_1e21_V_per_m2": 0.3, "asymmetry": 0.0, "isotope": "27Al", "quadrupole_coupling_size_MHz": 1.06, "highest_NQR_line_MHz": 0.319}}}, "structure": {"cell": {"a": 7.514, "c": 4.152}, "sites": [["Y", "3j", 0.0054, 0.4106, 0], ["Mg", "3k", -0.0007, 0.7595, 0.5], ["Cu", "1a", 0, 0, 0], ["Zn", "1d", "1/3", "2/3", 0.5], ["Al", "1f", "2/3", "1/3", 0.5]], "relaxed_in": "r²SCAN", "starting_structure": "a calculated one from the Open Quantum Materials Database"}, "ground_state": {"method": "r²SCAN", "program": "dft", "energy_above_hull_meV_per_atom": 3, "magnetic_order": "none"}, "notes_on_the_results": {"notes": ["At Cu, a coarser mesh of k-points changes the gradient by 8%.", "By Löwdin's projections, Cu's d orbitals hold 9.80 electrons, and dxy + dx²−y² − (dxz + dyz)/2 − dz² is −0.02, with z along the axis of Vzz. These counts move charge from anions to cations, so they compare only between sites with like neighbours, and to about 0.03 electron. A positive imbalance makes Vzz more positive, but uneven p orbitals, which aren't counted, often outweigh it.", "At Y, Mg, Zn and Al, a coarser mesh of k-points may change the gradient by up to a quarter, or by 0.04 × 10²¹ V/m² where it is small.", "Where the asymmetry is near 1, Vzz's sign and axis say little."]}, "run_times": {"this_property": ["r²SCAN single point with electric field gradients, 2 runs (9 atoms): 18 s (1,125 k-points) and 23 s (2,420 k-points) on 16 vCPUs.", "r²SCAN single point (9 atoms, 588 k-points): 35 s on 4 vCPUs (AMD EPYC).", "Together these used 13 vCPU-minutes."]}}